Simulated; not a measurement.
{"reaction": "[Ru(C₂H₇NO)(H₂O)₄]³⁺ + e⁻ ⇌ [Ru(C₂H₇NO)(H₂O)₄]²⁺", "what": "Reduction of Ru(III) with 1 × ethanolamine, at a net charge of +3, to Ru(II), with no proton", "ligand": {"name": "ethanolamine", "as_a_neutral_molecule": "C₂H₇NO", "SMILES_without_its_movable_protons,_and_with_its_donors_numbered": "[NH2:1]CC[O-:2]"}, "about": "An equilibrium in water at 25 °C and infinite dilution, of the sort that decides what wet etches, cleans and polishes dissolve and keep in solution. A complex here has one central atom, and is given in its lowest form found, with whatever number of bound waters that has. Ions and ligands are crossed to fill series, so many of these species would really precipitate, polymerise or react further, or form too slowly to be seen, and none of that is considered.", "series": ["Reduction of M(III) with 1 × ethanolamine, at a net charge of +3, to M(II), with no proton", "Reduction of Ru(III) with 1 × L, at a net charge of +3, to Ru(II), with no proton", "Reduction of Ru(III) with n × ethanolamine, at a net charge of +3, to Ru(II), with no proton", "Reduction of Ru(III) with 1 × ethanolamine, at a net charge of q, to Ru(II), with no proton"], "method": {"solvent": "There are two models of the water, both inside a continuum. The fuller one gives each solute 12 explicit outer waters, beyond any that are bound to its centre. The other has no outer waters. The continuum has no hydrogen bonds, and hydrates small or highly charged ions too weakly, so without outer waters a reaction that neutralises charge is often too favourable by many powers of ten.", "structures": "The learned potential OrbMol-v2, with a cheap continuum and corrections from DFT, searched the number of bound waters, the donors, the protons' places, the shape and the conformation. The lowest forms were then relaxed in B3LYP-D4 by PySCF, in C-PCM water with SMD's radii, with def2-SVP on H to F, def2-TZVP on heavier atoms (less the main groups' f functions), and diffuse functions on N, chalcogens and halogens. They were ranked by their free energy in ωB97M-V, the main method, less 8 kJ/mol for each bound water, which is our estimate of its gain from outer waters. The lowest was given outer waters, as were any close second and any likely form with one or two more bound waters, which may last only among outer ones. The lowest of those was then taken, by that method and the potential's vibrations, or by DFT's own where those were in doubt. It's used in every method. The model with no outer waters uses the form from which that cluster was begun, which needn't be its own lowest. Except under its clusters, a species is described below as it is with no outer waters.", "outer_waters": "The learned potential searched about 250 arrangements of the outer waters on that form, and B3LYP-D4 relaxed the whole of the likeliest cluster in which the solute keeps its protons and ligands. Its vibrations are from one-sided differences of DFT's forces, less the potential's estimate of their anharmonic error. A solute X has the chemical potential of X(H₂O)₁₂, less that of (H₂O)₁₂ at a twelfth of the liquid's concentration. One minimum so stands for the liquid's many arrangements. Bound waters may come off as it relaxes, which leaves more than 12 outer ones, and those further ones are subtracted at water's own chemical potential. The solute's conformation isn't searched again among the waters, so it may keep an inner hydrogen bond that they would really open. A free ligand, or an ion with only water's ligands, usually has the mean of two or three independent searches. Any CCSD(T) value with outer waters is ωB97M-V's, plus what CCSD(T) changes in the reaction without them, in which each proton is for this counted as H₃O⁺ less H₂O. There is none if a species has another form among the waters.", "free_energies": "All methods share the terms for nuclear motion: a rigid rotor with B3LYP-D4's unscaled harmonic vibrations, from differences of its forces, with Grimme's free-rotor entropy for modes under about 100 cm⁻¹. Small imaginary wavenumbers, which waters' nearly free turns often give, count as real. The terms include the spin's multiplicity and the symmetry number, which for a complex and its clusters is that of its donors on the nearest ideal polyhedron, halved if it's chiral and its ligand isn't. A linear complex has the whole molecule's, if that is larger. Other forms, conformers and orbital degeneracy aren't counted. Solutes are at 1 mol/L, and water is the pure liquid.", "energies": "Final energies are single points by PySCF, in the def2-TZVPD basis with density fitting, in SMD's continuum of water at 25 °C, with SMD18's radii for Br and I and at least 2 Å for each metal. Elements past Kr have def2's scalar-relativistic core potentials, and there is no other relativity, no spin–orbit coupling and no counterpoise correction. The second continuum is C-PCM, with 1.2 times the van der Waals radii (1.32 Å for H, and at least 2.4 Å for metals) and no surface tensions. The values in a vacuum are on the same structures. There most ions with two or more negative charges don't bind their last electrons, which only the basis holds in. Open shells are unrestricted. Several fillings of the centre's open shell were tried where its levels lie close. ", "water": "With outer waters, a water molecule's chemical potential is the step from (H₂O)₁₂ to (H₂O)₁₃, by the means of about 16 searches of each. Without them, it's that of one molecule in the continuum, at 55.34 mol/L.", "protons": "With outer waters, the proton's chemical potential is calculated, as the step from (H₂O)₁₂ to H⁺(H₂O)₁₂. Without them it isn't calculated: its hydration free energy is −1112.5 kJ/mol, which Tissandier and colleagues derived from measurements (as given by Kelly, Cramer and Truhlar, J. Phys. Chem. B 111, 408).", "electrons": "The electron is at the standard hydrogen electrode, with H₂ gas at 1 bar calculated in the same method.", "properties": "Charges, spins and Wiberg's bond orders are of ωB97M-V's orbitals in SMD, in intrinsic atomic orbitals that are built on the free atoms' Hartree–Fock orbitals. The frontier levels are that calculation's too, where the lowest empty one is often a diffuse state, and the dipole is about the centre of mass.", "tests": "Of 464 species that were searched again with twice the starts, 13 came out over 14 kJ/mol lower with outer waters, which is 2.5 powers of ten in a constant, and 13 as much higher. The largest fall was 25 kJ/mol. Of 925 searches of outer waters on ions that had several, 1 ended over 25 kJ/mol above their middle one, or the lower of two. Such a stray is left out, but wouldn't be noticed in a complex with a ligand, which nearly always has only one. In 189 reactions with no outer waters, ωB97M-V/def2-QZVPPD was 2.9 kJ/mol from the main method on average (4.2% of their free energies' mean size). In 189 reactions with no outer waters, ωB97M-V by Psi4 was 0.9 kJ/mol from the main method on average (1.3% of their free energies' mean size).", "runs": "The runs below include those on rival forms, whose warnings needn't apply to the forms that are used."}, "results": [{"model": "with 12 outer waters", "equation": "[Ru(C₂H₇NO)(H₂O)₄]³⁺ + e⁻ ⇌ [Ru(C₂H₇NO)(H₂O)₄]²⁺", "known_error": "Against 76 potentials that were measured, or follow from measured constants, ωB97M-V's values with 12 outer waters were 0.20 V off on average (34% of their mean size), with a mean error of +0.12. The other methods' average misses were: PBE0-D3(BJ) 0.19, r²SCAN-D4 0.31, CCSD(T) 0.08 (on 12). Between like-charged cases that differ only in the ion or the ligand, the 104 changes were off by 35% of their measured mean size, and 96% of the 83 of 0.2 V or more had the right sign. Within one oxidation state, the 46 changes were off by 14% of their measured mean size, and 100% of the 35 of 0.2 V or more had the right sign. The check of ωB97M-V, whose marks were 0.3 V, 50% and 85%, was passed. For the 11 with this case's charges, the mean error was +0.10, with a standard deviation of 0.11. For the 5 with this ion, the mean error was +0.05, with a standard deviation of 0.07. Too few have this ligand to give an error for those.", "scatter": "Independent searches of one solute's outer waters scatter by about 6 kJ/mol, which here is a standard deviation of about 0.08 in the value.", "standard potential against the hydrogen electrode, in V": {"ωB97M-V": 0.2, "PBE0-D3(BJ)": 0.06, "r²SCAN-D4": -0.29}, "agreement": "The 3 methods differ in sign, and span 0.49, or 245% of ωB97M-V's value. They share the structures and the model of the water, whose errors aren't in that spread."}, {"model": "with no outer waters", "equation": "[Ru(C₂H₇NO)(H₂O)₄]³⁺ + e⁻ ⇌ [Ru(C₂H₇NO)(H₂O)₄]²⁺", "known_error": "Against 76 potentials that were measured, or follow from measured constants, ωB97M-V's values with no outer waters were 0.47 V off on average (83% of their mean size), with a mean error of +0.43. The other methods' average misses were: PBE0-D3(BJ) 0.36, r²SCAN-D4 0.27, LC-ωPBE-D3(BJ) 0.44, CCSD(T) 0.29 (on 12). Between like-charged cases that differ only in the ion or the ligand, the 104 changes were off by 29% of their measured mean size, and 99% of the 83 of 0.2 V or more had the right sign. Within one oxidation state, the 46 changes were off by 18% of their measured mean size, and 100% of the 35 of 0.2 V or more had the right sign. The check of ωB97M-V, whose marks were 0.3 V, 50% and 85%, was missed. For the 11 with this case's charges, the mean error was +0.71, with a standard deviation of 0.29. For the 5 with this ion, the mean error was +0.47, with a standard deviation of 0.24. Too few have this ligand to give an error for those.", "standard potential against the hydrogen electrode, in V": {"ωB97M-V": 0.93, "PBE0-D3(BJ)": 0.59, "r²SCAN-D4": 0.31, "LC-ωPBE-D3(BJ)": 0.61}, "agreement": "The 4 methods agree in sign, and span 0.62, or 67% of ωB97M-V's value. They share the structures and the model of the water, whose errors aren't in that spread.", "in_another_continuum": {"ωB97M-V in C-PCM": 1.52}}], "free_energy's_parts_kJ_per_mol, with H₂ as the reductant": {"ωB97M-V energy in a vacuum": 18.6, "ωB97M-V SMD solvation": 1035.7, "the protons' cited hydration": -1112.5, "B3LYP-D4 nuclear motion, with spin and symmetry": -31.2, "total with no outer waters": -89.4, "ωB97M-V change to the model with outer waters": 70.0, "total with 12 outer waters": -19.4}, "species": [{"species": "[Ru(C₂H₇NO)(H₂O)₄]³⁺", "spin": "doublet", "spins_tried": ["doublet"], "ωB97M-V_⟨S²⟩": 0.753, "coordination_number": 6, "shape": "octahedral", "opposite_each_other": ["H₂O and H₂O", "H₂O and alcohol OH of C₂H₇NO", "H₂O and amine N of C₂H₇NO"], "bonds_to_the_centre": [{"donor": "alcohol OH of C₂H₇NO", "B3LYP-D4_lengths_Å": [2.035], "ωB97M-V_bond_orders": [0.41]}, {"donor": "amine N of C₂H₇NO", "B3LYP-D4_lengths_Å": [2.073], "ωB97M-V_bond_orders": [0.51]}, {"donor": "H₂O", "B3LYP-D4_lengths_Å": [2.032, 2.033, 2.056, 2.131], "ωB97M-V_bond_orders": [0.41, 0.41, 0.38, 0.28]}], "ωB97M-V_charges_e": {"Ru": 1.39, "C₂H₇NO": 0.64, "H₂O, on average": 0.24}, "ωB97M-V_spin_on_the_centre": 0.94, "the_ligands'_movable_protons_are_on": {"alcohol O, bound to the centre": 1}, "most_positive_proton": {"on": "O", "ωB97M-V_charge_e": 0.458, "B3LYP-D4_bond_length_Å": 0.975}, "ωB97M-V_levels_eV": {"highest filled": -10.601, "lowest empty": -1.654}, "ωB97M-V_dipole_D": 2.96, "ωB97M-V_SMD_solvation_energy_kJ_per_mol": -1884.0, "B3LYP-D4_zero_point_energy_kJ_per_mol": 545.2, "symmetry_number": 1, "searched": {"relaxations by the learned potential": 704, "constitutions ranked by DFT": 29, "forms that DFT began to relax": 20}, "other_forms": [{"form": "[Ru(C₂H₇NO)(H₂O)₅]³⁺", "spin": "doublet", "shape": "octahedral", "donors": {"amine N of C₂H₇NO": 1, "H₂O": 5}, "the_ligands'_movable_protons_are_on": {"alcohol O": 1}, "free_energy_above_it_with_no_outer_waters_kJ_per_mol": {"ωB97M-V": 14.5, "PBE0-D3(BJ)": 11.9, "r²SCAN-D4": 9.9, "LC-ωPBE-D3(BJ)": 18.1}}], "B3LYP-D4_harmonic_wavenumbers_cm⁻¹": "121 134 147 152 163 170 189 197 207 228 241 257 283 315 347 391 406 420 435 445 478 509 524 542 555 566 625 758 792 833 870 877 897 899 986 1038 1063 1158 1194 1242 1289 1321 1383 1440 1454 1465 1578 1607 1614 1633 1669 3082 3088 3151 3166 3441 3506 3687 3691 3698 3707 3721 3766 3769 3772 3792", "B3LYP-D4_atoms_Å": "Ru 0.000 0.000 0.000; N -1.000 -1.416 1.137; C -1.614 -2.427 0.231; C -0.640 -2.733 -0.881; O -0.243 -1.433 -1.425; H -0.339 -1.869 1.780; H -1.724 -0.993 1.729; H -2.539 -1.994 -0.175; H -1.863 -3.344 0.785; H 0.265 -3.239 -0.512; H -1.102 -3.318 -1.687; O -1.776 0.850 -0.506; O 0.976 1.384 -1.293; O 1.793 -0.796 0.530; O 0.217 1.382 1.507; H 0.456 -1.516 -2.100; H -1.732 1.665 -1.039; H -2.490 0.294 -0.869; H 1.541 0.972 -1.969; H 1.531 2.053 -0.855; H 1.938 -1.756 0.442; H 2.592 -0.339 0.209; H 0.425 2.297 1.247; H -0.497 1.431 2.168", "forms_compared_with_outer_waters": {"about": "Each is from its own search, and as DFT left it. Their free energies are by ωB97M-V and the learned potential's vibrations, and are unsure by about 10 kJ/mol. ", "forms": [{"form": "[Ru(C₂H₇NO)(H₂O)₄]³⁺", "spin": "doublet", "shape": "octahedral", "donors": {"amine N of C₂H₇NO": 1, "alcohol OH of C₂H₇NO": 1, "H₂O": 4}, "the_ligands'_movable_protons_are_on": {"alcohol O, bound to the centre": 1}, "free_energy_kJ_per_mol": 0}, {"form": "[Ru(C₂H₇NO)(H₂O)₅]³⁺", "spin": "doublet", "shape": "octahedral", "donors": {"amine N of C₂H₇NO": 1, "H₂O": 5}, "the_ligands'_movable_protons_are_on": {"alcohol O": 1}, "free_energy_kJ_per_mol": 26}]}, "its_clusters_with_outer_waters": [{"hydrogen_bonds_given_to_the_outer_waters": 11, "hydrogen_bonds_taken_from_them": 1, "ωB97M-V_charge_on_them_e": 0.88, "B3LYP-D4_bonds_to_the_centre_Å": {"alcohol OH of C₂H₇NO": [2.039], "amine N of C₂H₇NO": [2.082], "H₂O": [2.024, 2.029, 2.04, 2.168]}, "ωB97M-V_chemical_potential_less_that_with_no_outer_waters_kJ_per_mol": -95.0}], "the_first_cluster's_B3LYP-D4_atoms_Å": "Ru 0.000 0.000 0.000; N -1.241 -1.577 0.552; C -1.460 -2.447 -0.633; C -0.162 -2.564 -1.399; O 0.328 -1.213 -1.606; H -0.813 -2.109 1.320; H -2.143 -1.231 0.898; H -2.230 -1.976 -1.259; H -1.816 -3.443 -0.328; H 0.595 -3.127 -0.829; H -0.312 -3.039 -2.378; O -1.602 0.847 -0.938; O 1.256 1.646 -0.643; O 1.561 -0.894 0.938; O -0.404 1.112 1.642; H 1.248 -1.234 -2.040; H -1.459 1.793 -1.225; H -2.456 0.757 -0.419; H 2.138 1.365 -1.029; H 1.502 2.172 0.155; H 1.327 -1.463 1.731; H 2.379 -0.353 1.131; H 0.356 1.654 1.972; H -0.880 0.619 2.397; O 5.033 2.498 -3.143; H 5.867 2.828 -2.772; H 4.536 3.299 -3.372; O 2.662 -1.364 -2.701; H 3.073 -2.223 -2.515; H 2.619 -1.285 -3.692; O -1.752 -0.211 3.354; H -2.539 0.335 3.557; H -1.285 -0.431 4.187; O 1.868 2.508 1.889; H 2.116 3.358 2.280; H 2.675 1.944 1.875; O -3.990 1.396 3.098; H -4.850 1.221 3.514; H -3.859 2.354 3.187; O 2.538 -1.116 -5.380; H 2.988 -0.315 -5.695; H 1.629 -1.029 -5.708; O -3.695 0.302 0.549; H -3.830 0.747 1.418; H -4.564 0.296 0.119; O 0.686 -2.430 2.865; H 0.501 -2.010 3.737; H 1.221 -3.214 3.058; O 0.009 -1.171 5.255; H 0.661 -0.573 5.655; H -0.278 -1.752 5.979; O 3.725 0.609 1.250; H 3.902 0.712 0.281; H 4.524 0.227 1.643; O -0.734 3.192 -1.798; H 0.135 2.847 -1.495; H -0.900 3.977 -1.253; O 3.642 0.853 -1.444; H 4.151 1.443 -2.050; H 3.434 0.029 -1.944"}, {"species": "[Ru(C₂H₇NO)(H₂O)₄]²⁺", "spin": "singlet", "spins_tried": ["singlet"], "coordination_number": 6, "shape": "octahedral", "opposite_each_other": ["H₂O and H₂O", "H₂O and alcohol OH of C₂H₇NO", "H₂O and amine N of C₂H₇NO"], "bonds_to_the_centre": [{"donor": "amine N of C₂H₇NO", "B3LYP-D4_lengths_Å": [2.092], "ωB97M-V_bond_orders": [0.45]}, {"donor": "alcohol OH of C₂H₇NO", "B3LYP-D4_lengths_Å": [2.13], "ωB97M-V_bond_orders": [0.3]}, {"donor": "H₂O", "B3LYP-D4_lengths_Å": [2.14, 2.143, 2.143, 2.19], "ωB97M-V_bond_orders": [0.29, 0.29, 0.29, 0.24]}], "ωB97M-V_charges_e": {"Ru": 0.88, "C₂H₇NO": 0.46, "H₂O, on average": 0.17}, "the_ligands'_movable_protons_are_on": {"alcohol O, bound to the centre": 1}, "most_positive_proton": {"on": "O", "ωB97M-V_charge_e": 0.436, "B3LYP-D4_bond_length_Å": 0.971}, "ωB97M-V_levels_eV": {"highest filled": -8.196, "lowest empty": 0.422}, "ωB97M-V_dipole_D": 3.4, "ωB97M-V_SMD_solvation_energy_kJ_per_mol": -848.3, "B3LYP-D4_zero_point_energy_kJ_per_mol": 535.2, "symmetry_number": 1, "searched": {"relaxations by the learned potential": 528, "constitutions ranked by DFT": 24, "forms that DFT began to relax": 9}, "other_forms": [{"form": "[Ru(C₂H₇NO)(H₂O)₅]²⁺", "spin": "singlet", "shape": "octahedral", "donors": {"amine N of C₂H₇NO": 1, "H₂O": 5}, "the_ligands'_movable_protons_are_on": {"alcohol O": 1}, "free_energy_above_it_with_no_outer_waters_kJ_per_mol": {"ωB97M-V": 19.0, "PBE0-D3(BJ)": 17.0, "r²SCAN-D4": 16.0, "LC-ωPBE-D3(BJ)": 22.7}}], "B3LYP-D4_harmonic_wavenumbers_cm⁻¹": "47 93 102 116 121 128 132 136 145 154 171 188 204 273 319 349 377 386 387 392 471 507 522 555 561 566 596 643 685 691 726 736 876 894 1003 1027 1067 1127 1188 1236 1290 1321 1386 1443 1451 1465 1591 1592 1593 1595 1605 3060 3066 3123 3134 3448 3513 3730 3732 3733 3742 3753 3801 3802 3803 3812", "B3LYP-D4_atoms_Å": "Ru 0.000 0.000 0.000; N 0.764 1.837 -0.645; C -0.350 2.819 -0.705; C -1.568 2.151 -1.304; O -1.830 0.968 -0.502; H 1.180 1.737 -1.577; H 1.510 2.209 -0.049; H -0.567 3.150 0.321; H -0.078 3.703 -1.304; H -2.445 2.813 -1.267; H -1.381 1.844 -2.345; O 0.222 -0.736 -1.997; O -0.168 0.768 1.993; O 1.897 -0.877 0.476; O -0.862 -1.905 0.650; H -1.664 -1.811 1.190; H -0.534 -1.260 -2.309; H -0.475 0.116 2.645; H 1.821 -1.657 1.051; H -0.788 1.513 2.070; H 0.994 -1.317 -2.106; H 2.505 -0.279 0.941; H -1.122 -2.487 -0.083; H -2.492 0.412 -0.944", "forms_compared_with_outer_waters": {"about": "Each is from its own search, and as DFT left it. Their free energies are by ωB97M-V and the learned potential's vibrations, and are unsure by about 10 kJ/mol. ", "forms": [{"form": "[Ru(C₂H₇NO)(H₂O)₄]²⁺", "spin": "singlet", "shape": "octahedral", "donors": {"amine N of C₂H₇NO": 1, "alcohol OH of C₂H₇NO": 1, "H₂O": 4}, "the_ligands'_movable_protons_are_on": {"alcohol O, bound to the centre": 1}, "free_energy_kJ_per_mol": 0}, {"form": "[Ru(C₂H₇NO)(H₂O)₅]²⁺", "spin": "singlet", "shape": "octahedral", "donors": {"amine N of C₂H₇NO": 1, "H₂O": 5}, "the_ligands'_movable_protons_are_on": {"alcohol O": 1}, "free_energy_kJ_per_mol": 31}]}, "its_clusters_with_outer_waters": [{"hydrogen_bonds_given_to_the_outer_waters": 10, "hydrogen_bonds_taken_from_them": 4, "ωB97M-V_charge_on_them_e": 0.45, "B3LYP-D4_bonds_to_the_centre_Å": {"amine N of C₂H₇NO": [2.101], "alcohol OH of C₂H₇NO": [2.141], "H₂O": [2.141, 2.16, 2.171, 2.202]}, "ωB97M-V_chemical_potential_less_that_with_no_outer_waters_kJ_per_mol": -32.0}], "the_first_cluster's_B3LYP-D4_atoms_Å": "Ru 0.000 0.000 0.000; N 1.158 1.736 -0.247; C 0.378 2.738 -1.016; C -0.356 2.034 -2.136; O -1.135 0.985 -1.525; H 2.006 1.505 -0.773; H 1.478 2.163 0.625; H -0.345 3.206 -0.331; H 1.028 3.526 -1.426; H -1.026 2.725 -2.670; H 0.351 1.587 -2.854; O 1.265 -0.897 -1.477; O -1.182 0.921 1.571; O 1.131 -0.947 1.577; O -1.296 -1.772 0.178; H -2.205 -1.618 -0.177; H 0.749 -1.316 -2.217; H -1.401 0.218 2.222; H 0.505 -1.215 2.283; H -2.044 1.242 1.208; H 1.736 -1.654 -1.056; H 1.794 -0.342 2.007; H -0.943 -2.581 -0.267; H -1.555 0.385 -2.215; O 2.836 0.843 2.582; H 2.147 1.536 2.752; H 3.252 0.655 3.436; O -2.398 -0.682 -3.091; H -3.055 -0.931 -2.403; H -2.900 -0.302 -3.853; O -3.311 1.511 0.022; H -2.610 1.539 -0.672; H -3.830 2.324 -0.072; O -3.656 0.430 -5.251; H -4.137 -0.206 -5.805; H -4.318 1.101 -5.020; O 4.238 0.043 0.256; H 3.759 0.375 1.045; H 3.542 -0.139 -0.394; O 2.221 -2.966 0.071; H 3.201 -2.989 0.184; H 1.895 -2.361 0.775; O -1.247 -1.490 2.888; H -1.455 -1.872 2.005; H -1.700 -2.031 3.550; O -3.773 -1.097 -0.749; H -4.585 -1.557 -0.490; H -3.851 -0.174 -0.413; O 4.937 -2.629 0.431; H 4.792 -1.652 0.467; H 5.249 -2.872 1.316; O -0.172 -2.271 -3.299; H -1.030 -1.785 -3.279; H -0.266 -2.991 -2.641; O 0.735 2.567 2.748; H 0.467 2.936 3.603; H -0.036 2.046 2.426; O -0.103 -3.912 -1.023; H -0.354 -4.820 -0.797; H 0.801 -3.773 -0.653"}], "run_times": ["a search by a learned potential (OrbMol-v2, with a cheap continuum), with single points by B3LYP-D4 in C-PCM water in PySCF, 4 runs (3 to 30 atoms): 18 to 575 s each on 8 vCPUs (AMD EPYC, Intel Xeon).", "relaxation of the likeliest forms by B3LYP-D4 in C-PCM water, in PySCF, 4 runs (27 atoms): 313 to 1,711 s each on 16 vCPUs (AMD EPYC, Intel Xeon).", "a search by a learned potential (OrbMol-v2, with a cheap continuum), with single points and forces by B3LYP-D4 in C-PCM water in PySCF, 4 runs (27 to 30 atoms): 314 to 844 s each on 8 vCPUs (AMD EPYC, Intel Xeon).", "relaxation of the likeliest forms by B3LYP-D4 in C-PCM water, in PySCF (3 atoms): 17 s on 4 vCPUs (AMD EPYC).", "vibrations by B3LYP-D4 in C-PCM water, in PySCF, 2 runs (2 to 3 atoms): 5 to 7 s each on 4 vCPUs (AMD EPYC).", "def2-TZVPD single points in PySCF, in four functionals in SMD water, and in ωB97M-V also in C-PCM and a vacuum, 12 runs (2 to 27 atoms): 5 to 1,295 s each on 4 vCPUs (AMD EPYC, Intel Xeon).", "vibrations by B3LYP-D4 in C-PCM water, in PySCF, 4 runs (24 to 27 atoms): 557 to 1,106 s each on 16 vCPUs (AMD EPYC, Intel Xeon).", "a search of outer waters by a learned potential (OrbMol-v2, with a cheap continuum), 4 runs (60 to 63 atoms): 868 to 1,284 s each on 32 vCPUs (AMD EPYC).", "relaxation with outer waters by B3LYP-D4 in C-PCM water, in PySCF, 2 runs (60 to 63 atoms): 1,218 to 1,677 s each on 32 vCPUs (AMD EPYC).", "def2-TZVPD single points in PySCF, in three functionals in SMD water, 4 runs (60 to 63 atoms): 711 to 1,376 s each on 32 vCPUs (AMD EPYC).", "vibrations with outer waters by B3LYP-D4 in C-PCM water, in PySCF, 7 runs (60 atoms): 1,567 to 2,560 s each on 32 vCPUs (AMD EPYC, Intel Xeon).", "relaxation of the likeliest forms by B3LYP-D4 in C-PCM water, in PySCF (27 atoms): 709 s on 8 vCPUs (AMD EPYC).", "relaxation with outer waters by B3LYP-D4 in C-PCM water, in PySCF, 2 runs (60 to 63 atoms): 988 to 1,074 s each on 16 vCPUs (AMD EPYC).", "relaxation by B3LYP-D4 in C-PCM water, in PySCF (2 atoms): 17 s on 4 vCPUs (AMD EPYC)."]}